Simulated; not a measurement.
{"formula": "SrCaSi", "space_group": "P4/nmm", "property": "band gap under pressure", "method": {"name": "r²SCAN, from cells of slightly less and more volume with the shape and atoms relaxed, at 0 K", "program": "dft", "known_error": "In our tests of r²SCAN on nine mostly stiff crystals without moments, the gap's dE/d ln V was on average 1.0 eV from the measured one and its dE/dP 7 meV per GPa, though a soft crystal's error per GPa can be many times that."}, "values": {"gap_slope_with_pressure_meV_per_GPa": -40.2, "gap_slope_with_log_volume_eV": 1.39, "least_direct_gap_slope_with_log_volume_eV": 1.3, "hydrostatic_bulk_modulus_GPa": 34.5}, "structure": {"origin_choice": 2, "cell": {"a": 5.224, "c": 7.392}, "sites": [["Sr", "2a", 0.75, 0.25, 0], ["Ca", "2b", 0.75, 0.25, 0.5], ["Si", "2c", 0.25, 0.25, 0.2639]], "relaxed_in": "r²SCAN", "starting_structure": "a calculated one from the Alexandria database"}, "ground_state": {"method": "r²SCAN", "program": "dft", "energy_above_hull_meV_per_atom": 60, "band_gap_eV": 0.61, "magnetic_order": "none"}, "notes_on_the_results": {"notes": ["With 2% less and more volume (steps of 0.02 in ln V), and the shape and atoms relaxed, the pressure changes by +0.72 and −0.66 GPa, which is a bulk modulus of 34.5 GPa. Each 1% of volume changes a by 0.33% and c by 0.33%.", "The r²SCAN gap changes by −28 meV when squeezed and by +27 meV when stretched, so dE/d ln V is 1.39 eV and dE/dP is −40.2 meV per GPa.", "The least direct gap changes by −27 meV when squeezed and by +25 meV when stretched, so its dE/d ln V is 1.30 eV and its dE/dP is −37.8 meV per GPa.", "The remaining notes are on the crystal's structure and ground state.", "The crystal lies 60 meV per atom above another structure of this formula, a measured one (COD 1528697) in space group Pnma.", "At its size, the gap in r²SCAN is typically 20 to 40% too narrow, by our tests, and can be under half the real one."]}, "run_times": {"this_property": ["r²SCAN relaxation in a fixed cell, 5 runs (6 atoms, 245 k-points): from 10 s (1 step) to 15 s (3 steps) on 4 vCPUs (Intel Xeon), summing to 59 s.", "r²SCAN single point with band energies, 3 runs (6 atoms, 108 k-points, bands at 31 k-points): 11 s each on 4 vCPUs (Intel Xeon), summing to 33 s.", "Together these used 6.1 vCPU-minutes."]}}